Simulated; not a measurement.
{"property": "capture of carriers at a defect's level", "host": "bixbyite In₂O₃", "formula": "In2O3", "space_group": "Ia-3", "defect": "Mg on a site of In next to a vacancy of In", "symbol": "Mg_In–v_In", "level": "(+2/+1)", "lies_on": "site 1 of In's 2 kinds (6 O at a mean 2.18 Å in the crystal) and site 2 of In's 2 kinds (6 O at a mean 2.19 Å in the crystal)", "series": ["Capture at the levels of Mg_In–v_In in bixbyite In₂O₃", "Capture at the (+2/+1) level of Mg_In in bixbyite In₂O₃, alone and with a neighbouring defect", "Capture at the (+2/+1) level of v_In in bixbyite In₂O₃, alone and with a neighbouring defect"], "method": "Every value is calculated by DFT, and not measured, in our plane-wave PAW DFT code. Each is under its method's name: the screened hybrid HSE06; DD-r²SCAN, which is r²SCAN with a share of 1/ε∞ = 0.232 of unscreened exact exchange; the middle-range hybrid HISS; or plain r²SCAN, whose gap is too narrow. The cell has 160 sites, on r²SCAN's lattice, with one mean-value k-point and smooth cutoffs centred on 510 eV (HSE06 and HISS) and 540 eV (DD-r²SCAN and r²SCAN). Each charge's start came from a search of many sites, shapes and spins in r²SCAN and HSE06, on an earlier build. HSE06 relaxed those starts. To find two states that a downhill path joins, one charge's structure is then given the other charge and relaxed. Each method relaxed both states at those spins, and followed each along the line through the minima, with closed shells kept unpolarised. Lower electronic states were searched for at both minima's structures, and not at the other points. The points take a looser SCF tolerance than the default, which moved a test's energy by under 0.2 meV. Where the carrier leaves its orbital on the defect, the difference of the two curves is extended as a straight line. Levels have Kumagai and Oba's correction (Phys. Rev. B 89, 195205), and count from that method's own band edges. The ions beyond the cell are added, as a second vibration that a point charge displaces, to the relaxation energies, Huang–Rhys factors, light, barriers and cross-sections. Cross-sections follow Alkauskas, Yan and Van de Walle (Phys. Rev. B 90, 075202), on each method's anharmonic curves. All take HSE06's electron–phonon coupling with the bands within 26 meV of the edge, uncorrected for the cell's charge, and a point charge's Sommerfeld factor at HSE06's harmonic mean mass. That analysis is by our own code. There is no spin–orbit coupling, dispersion term, vibrational entropy or narrowing of the gap by vibrations.", "lab_check": {"result": "This kind missed most of the marks that were set before it was compared with measurements. Only its levels passed. The figures are HSE06's, mostly for Si, Ge and GaN, and no gate oxide or silicon nitride was checked.", "levels": "Passed in HSE06 and DD-r²SCAN, and missed in the other two. 55 of 57 were found, and missed by 0.13 eV on average (10% of the gap), and by up to 0.67. DD-r²SCAN's missed by 0.13, HISS's by 0.18 and r²SCAN's by 0.28. Differences within a host missed by 0.14 eV, which is 90% of their mean size, though those over 0.2 eV had the right sign in 93% of pairs. The only three in oxides (Ga₂O₃ and ZnO) were all about 0.4 eV too shallow (34 to 71% of their depth). HSE06's gaps of GaN and AlN are 8% too narrow, and the other hybrids' 5 to 16% too wide. Oxides' gaps may be further off.", "relaxation_energies": "Missed. 20 were too large by 0.17 eV on average (53% of the measured mean), as an offset and not a factor, and the other hybrids' were larger still. In GaN about 0.07 eV of that comes from how the measured ones are defined. Changes within a host were good to 28%, and those over 0.1 eV had the right sign in 96% of pairs. Ten phonon energies were 37% too low, largely as they leave out the ions beyond the cell.", "light": "Missed. All 16 energies were too low, by 0.45 eV on average (17%; DD-r²SCAN's missed by 12% and HISS's by 11%) and by up to 1.3 in ZnO, though changes over 0.2 eV within a host all had the right sign. Ten widths in GaN were within 11% on average, but their order was unreliable.", "cross_sections": "Missed badly. 30 of 44 got a value. The 16 that release under three times their relaxation energy were off by a median factor of 10, and by up to 10⁵. The other 14 were off by a median factor of about 6,000, and by up to 10¹⁰ or more, nearly all too low, as were all 7 at attractive centres.", "barriers": "Missed. The cross-sections' own had a value for only 11, which missed by 0.02 eV on average, or as much as their size. Of the 16 classical barriers on the curves, 8 were under 0.1 eV, and the rest were 0.12 to 2.3 eV. So a high barrier or a small cross-section here doesn't show that the real capture is slow."}, "known_error": "A random sample, of 69 levels of 25 defects, was repeated in HSE06 in a cell about twice as large, at one k-point. In gaps over 2 eV the levels moved by 0.3% of the gap on average, the relaxation energies by 1.5% of their mean and the barriers by 5% of theirs. In narrower gaps those were 1.3%, 7% and 27%, the last mostly in a few cases. Cross-sections typically moved under twofold, but at worst by over 10⁵ (in Ge). By the later, fuller set of those repeats, about one in nine distances between the minima, and one in seven Huang–Rhys factors, moved by 10% or more. Searching 26 crossings in all coordinates changed their barriers by about 20% of their mean, and lowered 5 by over 0.1 eV. In a small cell, VASP's HSE06 repeated 172 sums of the two relaxation energies to 0.3% of their mean in the wider gaps, and to 0.5% in the narrower. In one more it ended in another electronic state, and was 55% higher. A barrier that rests on an extended curve is rough. Searching 61 defects again, with three times the random moves, found a lower state at 7 of their 183 stable charges (4%).", "definitions": "Q is the mass-weighted distance along the straight line from the higher charge's minimum (x = 0) to the lower's (x = 1). A charge's relaxation energy is its energy at the other's structure above its own minimum. Its phonon energy is from the cell's curvature along Q about that minimum, and its Huang–Rhys factor counts the phonons in its relaxation. A barrier on the curves is the least classical energy at which the two states meet, with the carrier at its band's edge. Tunnelling or a crossing off the line can make a real activation energy far lower, and a repulsive centre's field adds to it. Marcus's is (released − λ)²/4λ, for the mean relaxation energy λ, where the two are within twofold. A capture is inverted if it releases more than the final charge's relaxation energy. Light's energies are vertical ones, between the level and that band's edge. They're given where they lie in the gap and both charges keep the carrier on the defect, and don't show that it glows. A width is at half height, for a Gaussian. It takes one vibration along the line for all those in the cell, and so is narrower than they would give wherever soft and stiff ones both take part. A cross-section is for direct capture by many phonons alone, into one final structure, and is the coefficient over √(3kT/m), with the density-of-states mass. It leaves out capture through excited or hydrogen-like states, other vibrations, Auger capture and light, so a real one can be far larger. The carrier is taken to be in its band, though many oxides trap holes by themselves. A host's atom between the sites, with an empty site beside it, has sometimes just swung aside by about 1 Å, with its bonds whole. A small v is a vacancy.", "notes_with_values_in_HSE06_unless_they_name_another_method": ["In this host HSE06 traps a hole with no defect, about 0.12 eV from its band's edge. So a defect binds one only by as much as its level is deeper than that.", "Some of these results are doubtful; see the notes after them."], "band_gap_eV": {"HSE06": 2.6, "DD-r²SCAN": 3.52, "HISS": 3.55, "r²SCAN": 1.67}, "level_above_valence_band_eV": {"HSE06": 0.44, "DD-r²SCAN": 1.01, "HISS": 0.97, "r²SCAN": -0.18}, "distance_between_the_minima_u½Å": {"HSE06": 2.93, "DD-r²SCAN": 3.04, "HISS": 3.14, "r²SCAN": 1.9}, "longest_move_of_an_atom_Å": {"HSE06": 0.16, "DD-r²SCAN": 0.17, "HISS": 0.18, "r²SCAN": 0.13}, "part_of_each_relaxation_energy_from_ions_beyond_the_cell_eV": 0.22, "states": [{"charge": 2, "net_spin_μB": 4, "structure_in_HSE06": "One Mg lies on a 6-fold site of In, with 5 O at 1.99 to 2.16 Å. A 6-fold site of In is empty, 4.08 Å from the Mg. Of the host's other atoms, these have drawn together: O–O from 2.96 to 1.19 Å. Of the host's other atoms, these have drawn apart: In–O from 2.18 to 2.98 Å, In–O from 2.21 to 2.95 Å, O–In from 2.23 to 3.08 Å, O–In from 2.21 to 2.95 Å and O–In from 2.23 to 2.99 Å.", "relaxation_is_a_rough_one_from_an_extended_curve_in": "HSE06 and r²SCAN", "relaxation_energy_eV": {"HSE06": 0.87, "DD-r²SCAN": 1.03, "HISS": 1.17, "r²SCAN": 0.33}, "phonon_energy_meV": {"HSE06": 26, "DD-r²SCAN": 27, "HISS": 28, "r²SCAN": 17}, "Huang_Rhys_factor": {"HSE06": 28.0, "DD-r²SCAN": 33.0, "HISS": 37.0, "r²SCAN": 9.5}}, {"charge": 1, "net_spin_μB": 3, "structure_in_HSE06": "One O lies between the sites, with 1 O at 1.19 Å. One Mg lies on a 6-fold site of In, with 5 O at 1.99 to 2.16 Å. A 6-fold site of In is empty, 1.31 Å from the O and 4.08 Å from the Mg. A 4-fold site of O is empty, 1.01 Å from the O and 4.22 Å from the Mg. The two empty sites are 2.14 Å apart. Those two atoms are 3.62 Å apart. Of the host's other atoms, these have drawn apart: In–O from 2.21 to 2.94 Å and O–In from 2.23 to 2.99 Å.", "relaxation_energy_eV": {"HSE06": 1.06, "DD-r²SCAN": 1.15, "HISS": 1.24, "r²SCAN": 0.43}, "phonon_energy_meV": {"HSE06": 30, "DD-r²SCAN": 30, "HISS": 31, "r²SCAN": 22}, "Huang_Rhys_factor": {"HSE06": 31.0, "DD-r²SCAN": 34.0, "HISS": 36.0, "r²SCAN": 12.0}}], "electron_capture": {"reaction": "Mg_In–v_In(+2) + e⁻ → Mg_In–v_In(+1)", "centre": "attractive", "energy_released_eV": {"HSE06": 2.17, "DD-r²SCAN": 2.51, "HISS": 2.57, "r²SCAN": 1.85}, "barrier_rests_on_an_extended_curve_in": "HSE06, DD-r²SCAN, HISS and r²SCAN", "Marcus's_barrier_eV": {"HSE06": 0.37, "DD-r²SCAN": 0.47, "HISS": 0.39, "r²SCAN": 1.42}, "emitted_light_eV": {"HSE06": 1.1, "DD-r²SCAN": 1.36, "HISS": 1.33, "r²SCAN": 1.42}, "its_width_at_0_K_eV": {"HSE06": 0.46, "DD-r²SCAN": 0.48, "HISS": 0.5, "r²SCAN": 0.34}, "doubts_on_the_cross_section": "An attractive centre often captures much faster through its hydrogen-like states.", "direct_multiphonon_cross_section_at_300_K_cm²": {"HSE06": 1.1e-17, "DD-r²SCAN": 6.1e-19, "HISS": 1.1e-18, "r²SCAN": 2.8e-22}, "its_range_among_the_hybrids_in_decades": 1.3, "in_HSE06": {"coupling_eV_per_u½Å": 0.032, "coupling_taken_at": "Mg_In–v_In(+2)", "Sommerfeld_factor_at_300_K": 14.0, "coefficient_at_300_K_cm³_per_s": 2.8e-10, "cross_section_cm²": {"150 K": 1.4e-18, "450 K": 5e-17}, "its_activation_energy_near_300_K_eV": 0.1}}, "hole_capture": {"reaction": "Mg_In–v_In(+1) + h⁺ → Mg_In–v_In(+2)", "centre": "repulsive", "energy_released_eV": {"HSE06": 0.44, "DD-r²SCAN": 1.01, "HISS": 0.97, "r²SCAN": -0.18}, "barrier_rests_on_an_extended_curve_in": "HSE06", "barrier_on_the_curves_eV": {"HSE06": 0.07, "DD-r²SCAN": 0.0, "HISS": 0.01}, "Marcus's_barrier_eV": {"HSE06": 0.07, "DD-r²SCAN": 0.0, "HISS": 0.01, "r²SCAN": 0.2}, "absorbed_light_that_frees_the_carrier_eV": {"HSE06": 1.5, "DD-r²SCAN": 2.16, "HISS": 2.21, "r²SCAN": 0.25}, "doubts_on_the_cross_section": "A point charge overstates the repulsion of so heavy or weakly screened a carrier.", "direct_multiphonon_cross_section_at_300_K_cm²": {"HSE06": 2.3e-22, "DD-r²SCAN": 3.2e-21, "HISS": 2e-21, "r²SCAN": "under 1e-24"}, "its_range_among_the_hybrids_in_decades": 1.1, "in_HSE06": {"coupling_eV_per_u½Å": 0.004, "coupling_taken_at": "Mg_In–v_In(+2)", "Sommerfeld_factor_at_300_K": 3.1e-06, "coefficient_at_300_K_cm³_per_s": 1.2e-15, "cross_section_cm²": {"150 K": 2.1e-24, "450 K": 2.1e-21}, "its_activation_energy_near_300_K_eV": 0.15}}, "agreement_between_methods": {"the_level_lies": {"in the gap's lower half": "HSE06, DD-r²SCAN and HISS", "outside the gap": "r²SCAN"}, "the_lower_barrier_on_the_curves_is": {"the hole's": "HSE06, DD-r²SCAN, HISS and r²SCAN"}, "the_electron's_capture_is": {"inverted": "HSE06, DD-r²SCAN, HISS and r²SCAN"}, "the_hole's_capture_is": {"not inverted": "HSE06, DD-r²SCAN, HISS and r²SCAN"}, "range_of_λ_among_the_hybrids_as_percent_of_its_mean": 22}, "atoms_in_HSE06": {"orbital_that_takes_the_carrier": "By Löwdin's projections at x = 0.5 and one k-point, which can make like atoms differ, it has 74% on O11 (mostly p) and 5% on O9 (mostly p), and 3% on the half of the atoms that is furthest from the defect.", "bonds_and_near_distances_that_change_most_Å_from_+2_to_+1": ["In1–O11 2.278 → 2.114", "In3–O11 2.172 → 2.046", "In2–O11 2.186 → 2.077", "O8–O9 3.877 → 3.975", "O9–O11 2.944 → 3.033", "In2–O15 2.127 → 2.213", "O1–O11 3.148 → 3.073", "In3–O13 2.183 → 2.248", "In1–O14 2.121 → 2.183"], "shortest_distances_between_a_vacancy's_neighbours_Å": ["O–O 1.19 → 1.19 (2.96 in the perfect crystal)", "O–O 2.77 → 2.79 (2.81 in the perfect crystal)", "O–O 2.79 → 2.81 (2.81 in the perfect crystal)", "O–O 2.95 → 2.97 (2.83 in the perfect crystal)", "O–O 2.94 → 3.03 (2.83 in the perfect crystal)", "O–O 3.06 → 3.07 (3.30 in the perfect crystal)"], "columns": "atom | place at x = 0, in Å from the defect's middle | move to x = 1, in Å | moments at x = 0 and 1, in μB | Bader charges likewise", "nearest_atoms": ["Mg1 | 1.52 -0.03 -1.36 | 0.00 -0.01 -0.01 | 0.01 0.01 | 1.75 1.75", "O1 | -0.28 -0.38 1.71 | -0.04 0.04 0.03 | 0.93 0.94 | -0.05 -0.04", "O2 | -0.20 0.37 0.78 | -0.01 0.00 0.00 | 0.94 0.93 | -0.05 -0.06", "O3 | 2.74 -0.95 -2.62 | 0.01 0.00 -0.01 | 0.00 0.00 | -1.39 -1.39", "O4 | 0.38 1.40 -2.38 | 0.00 -0.01 -0.01 | 0.00 0.00 | -1.37 -1.37", "O5 | -0.01 -1.32 -2.10 | 0.00 -0.01 -0.01 | 0.01 0.01 | -1.36 -1.37", "O6 | 2.61 1.39 -0.20 | -0.01 0.00 0.00 | 0.01 0.01 | -1.36 -1.36", "O7 | 2.30 -1.37 0.14 | 0.00 -0.01 -0.01 | 0.00 0.00 | -1.35 -1.36", "O8 | -2.65 1.51 0.10 | -0.01 0.01 -0.05 | 0.06 0.06 | -1.26 -1.26", "O9 | -2.68 -1.44 2.62 | -0.01 -0.07 0.01 | 0.06 0.03 | -1.26 -1.27", "O10 | -2.40 -1.38 -0.43 | -0.01 -0.01 -0.02 | 0.85 0.85 | -0.75 -0.76", "O11 | -2.40 1.44 3.16 | 0.01 0.03 -0.07 | 0.85 0.00 | -0.75 -1.28", "In1 | -3.69 2.53 1.63 | 0.08 -0.04 0.07 | 0.01 0.00 | 1.98 1.98", "In2 | -3.78 -0.09 3.88 | 0.12 0.10 -0.03 | 0.01 0.00 | 1.99 1.99", "In3 | -1.09 2.99 3.94 | -0.10 -0.08 -0.02 | 0.01 0.00 | 1.98 1.97", "O12 | -2.34 4.07 2.48 | -0.01 0.10 0.01 | 0.02 0.00 | -1.30 -1.31", "O13 | 0.44 3.73 2.58 | -0.02 -0.01 0.00 | 0.00 0.00 | -1.30 -1.30", "O14 | -4.67 3.68 0.14 | 0.03 -0.02 0.03 | 0.00 0.00 | -1.31 -1.31", "O15 | -5.17 -1.34 4.90 | 0.06 0.03 -0.04 | 0.00 0.00 | -1.31 -1.31"]}, "curves_in_HSE06": {"columns": "x | Q in u½Å | the cell's energy in eV above its own minimum, of Mg_In–v_In(+2) | of Mg_In–v_In(+1). Brackets mark a point that the curve leaves out, as one charge's electrons are changing their state there or before it, and a dash one that wasn't obtained.", "points": ["-1.95 | -5.73 | 2.591 | –", "-1.42 | -4.17 | 1.392 | –", "-0.92 | -2.70 | 0.595 | –", "-0.45 | -1.31 | 0.142 | (1.052)", "0.00 | 0.00 | 0.000 | 0.841", "0.25 | 0.73 | 0.044 | 0.485", "0.50 | 1.47 | 0.173 | 0.221", "0.75 | 2.20 | 0.371 | 0.057", "1.00 | 2.93 | (0.601) | 0.000", "1.40 | 4.09 | (0.892) | 0.151", "1.78 | 5.23 | – | 0.615", "2.16 | 6.35 | – | 1.416", "2.55 | 7.48 | – | 2.620"]}, "host_crystal": {"primitive_cell_Å": ["5.0785 5.0785 5.0785", "5.0785 -5.0785 -5.0785", "-5.0785 5.0785 -5.0785"], "supercell_matrix": [[-1, 1, 0], [-1, -1, -2], [-1, -2, -1]], "nearest_image_Å": 14.4, "means_over_directions_in_r²SCAN": {"optical_permittivity": 4.31, "static_permittivity": 10.5, "mean_longitudinal_optical_phonon_meV": 70}, "masses_of_one_band_and_valley_in_HSE06": {"electron": {"density_of_states": 0.22, "harmonic_mean": 0.22}, "hole": {"density_of_states": 5.0, "harmonic_mean": 4.4}}}, "notes_on_the_results": {"notes_with_values_in_HSE06_unless_they_name_another_method": ["The search for starts, in HSE06 or r²SCAN, met a state well under its own lowest Mg_In–v_In(+2), at this charge or another, in which the host had rearranged further or another defect had formed. That state wasn't taken as a start.", "The search for starts, in HSE06 or r²SCAN, met a state a little under its own lowest Mg_In–v_In(+1), at this charge or another, in which the host had rearranged further or another defect had formed. That state wasn't taken as a start.", "In r²SCAN the level lies outside the gap, so one of the two charges would give up its carrier to a band.", "With no defect, this host traps two holes in HSE06 as an O–O bond, and this level is little deeper than that, if at all. "]}, "run_times": ["HSE06 relaxation and search for lower electronic states in our DFT code, 3 runs (159 atoms): 41 to 47 s each on one H100.", "HSE06 in our DFT code: both charges' relaxations, the points of both curves, and the searches for lower electronic states (159 atoms): 383 s on one H100.", "HSE06 relaxation of the perfect supercell, and band edges in the primitive cell, in our DFT code (160 atoms): 18 s on one H200.", "HSE06 electron–phonon couplings with the band edges in our DFT code (159 atoms): 305 s on one H100.", "DD-r²SCAN in our DFT code: both charges' relaxations, the points of both curves, and the searches for lower electronic states (159 atoms): 482 s on one H100.", "DD-r²SCAN relaxation of the perfect supercell, and band edges in the primitive cell, in our DFT code (160 atoms): 17 s on one H100.", "HISS in our DFT code: both charges' relaxations, the points of both curves, and the searches for lower electronic states (159 atoms): 447 s on one H100.", "HISS relaxation of the perfect supercell, and band edges in the primitive cell, in our DFT code (160 atoms): 38 s on one H200.", "r²SCAN in our DFT code: both charges' relaxations, the points of both curves, and the searches for lower electronic states (159 atoms): 1,764 s on 32 vCPUs (AMD EPYC 9755).", "r²SCAN relaxation of the perfect supercell, and band edges in the primitive cell, in our DFT code (160 atoms): 28 s on 32 vCPUs (AMD EPYC)."]}